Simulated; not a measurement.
{"formula": "AsSe2", "space_group": "C2/m", "property": "Seebeck coefficient against doping and temperature", "of": {"carriers": "holes"}, "method": {"name": "Boltzmann equation at a constant relaxation time, on r²SCAN's bands with spin–orbit coupling and without rVV10", "program": "The DFT code and BoltzTraP2 26.3.1", "known_error": "In our tests on 18 doped crystals with gaps under 1 eV in r²SCAN, it missed 76 measured coefficients by 24 μV/K in the median, and nine in ten by under 100. Our checks add no k-points between the lines that a note describes, so a value can occasionally be off by several times what they show, above all where many bands cross near an edge, as in a supercell."}, "notes": ["Each mass is that of one parabolic band with as many holes and the same conductivity or Seebeck coefficient. Those are of the holes alone, and count the undoped crystal's own among them.", "While one sign of carrier conducts, the coefficient depends on how the relaxation time changes with energy, and not on its length. The second set of values has scattering in proportion to the density of states, which in doped crystals missed measurements by more, nearly always falling short, and sometimes had the wrong sign.", "Doping only moves the Fermi level in the static crystal's bands, which is crude at 10²¹ per cm³. Phonon drag and polarons are left out, and whether the crystal can be so doped or so heated isn't calculated."], "caution": "Some of these results are doubtful; see the notes after them.", "values": {"net_doping_per_cm3": [1e+18, 1e+19, 1e+20, 1e+21], "seebeck_coefficient_microvolt_per_K": {"300 K": [487, 289, 101, 37], "600 K": [554, 363, 174, 72], "900 K": [184, 401, 234, 102]}, "seebeck_coefficient_with_scattering_by_density_of_states_microvolt_per_K": {"300 K": [473, 275, 83, -7], "600 K": [522, 328, 129, -5], "900 K": [276, 352, 167, 12]}, "seebeck_coefficient_by_axis_microvolt_per_K": {"best conducting": {"300 K": [485, 287, 99, 35], "600 K": [551, 359, 169, 69], "900 K": [197, 397, 228, 100]}, "second": {"300 K": [490, 292, 105, 38], "600 K": [560, 368, 179, 72], "900 K": [241, 410, 238, 101]}, "third": {"300 K": [493, 299, 154, 55], "600 K": [557, 490, 311, 111], "900 K": [-420, 338, 355, 148]}}, "conductivity_over_relaxation_time_1e18_per_ohm_m_s": {"300 K": [0.1, 1.0, 9.5, 59], "600 K": [0.092, 0.91, 8.5, 56], "900 K": [0.23, 0.81, 7.4, 52]}, "conductivity_over_relaxation_time_by_axis_1e18_per_ohm_m_s": {"best conducting": {"300 K": [0.19, 1.9, 18, 98], "600 K": [0.17, 1.7, 15, 94], "900 K": [0.41, 1.4, 13, 87]}, "second": {"300 K": [0.11, 1.1, 11, 73], "600 K": [0.11, 1.0, 9.9, 69], "900 K": [0.26, 0.95, 8.7, 63]}, "third": {"300 K": [0.0012, 0.011, 0.11, 5.7], "600 K": [0.0019, 0.017, 0.21, 5.2], "900 K": [0.033, 0.034, 0.32, 4.9]}}, "undoped_seebeck_coefficient_microvolt_per_K": {"600 K": 32, "900 K": 21}, "undoped_seebeck_coefficient_with_scattering_by_density_of_states_microvolt_per_K": {"600 K": 200, "900 K": 164}, "undoped_seebeck_coefficient_by_axis_microvolt_per_K": {"best conducting": {"600 K": 68, "900 K": 38}, "second": {"600 K": 104, "900 K": 86}, "third": {"600 K": -713, "900 K": -489}}, "undoped_conductivity_over_relaxation_time_1e18_per_ohm_m_s": {"600 K": 0.011, "900 K": 0.21}, "undoped_conductivity_over_relaxation_time_by_axis_1e18_per_ohm_m_s": {"best conducting": {"600 K": 0.02, "900 K": 0.37}, "second": {"600 K": 0.012, "900 K": 0.23}, "third": {"600 K": 0.0021, "900 K": 0.042}}, "undoped_carriers_of_each_sign_per_cm3": {"600 K": 6.7e+16, "900 K": 1.5e+18}, "fermi_level_below_the_valence_band_top_eV": {"300 K": [-0.09, -0.03, 0.06, 0.31], "600 K": [-0.23, -0.11, 0.04, 0.29], "900 K": [-0.33, -0.21, -0.01, 0.27]}, "conductivity_mass_in_electron_masses": {"300 K": [0.27, 0.27, 0.3, 0.48], "600 K": [0.31, 0.31, 0.33, 0.5], "900 K": [0.36, 0.36, 0.38, 0.54]}, "seebeck_mass_in_electron_masses": {"300 K": [0.95, 0.93, 0.79, 1.2], "600 K": [0.84, 0.84, 0.82, 1.2], "900 K": [0.9, 0.9, 0.92, 1.2]}, "highest_power_factor_over_relaxation_time_1e10_W_per_m_K2_s": {"300 K": 12, "600 K": 29, "900 K": 54}, "doping_at_that_power_factor_per_cm3": {"300 K": 4e+19, "600 K": 1e+21, "900 K": 9e+20}, "seebeck_coefficient_at_that_power_factor_microvolt_per_K": {"300 K": 169, "600 K": 72, "900 K": 108}, "with_a_coefficient_of_at_least_100_microvolt_per_K": {"highest_power_factor_over_relaxation_time_1e10_W_per_m_K2_s": {"600 K": 26}, "doping_at_that_power_factor_per_cm3": {"600 K": 2e+20}, "seebeck_coefficient_at_that_power_factor_microvolt_per_K": {"600 K": 145}}, "gap_of_these_bands_eV": 0.73}, "structure": {"cell": {"a": 15.691, "b": 3.849, "c": 12.05, "beta": 124.97}, "sites": [["As", "4i", 0.1293, 0, 0.4377], ["As", "4i", 0.1836, 0, 0.0597], ["Se", "4i", 0.1675, 0, 0.8498], ["Se", "4i", 0.2973, 0, 0.6496], ["Se", "4i", 0.4084, 0, 0.4375], ["Se", "4i", 0.467, 0, 0.0671]], "relaxed_in": "r²SCAN+rVV10", "starting_structure": "a guess, made by putting other elements into another crystal's structure, and relaxing or resizing it with learned potentials"}, "ground_state": {"method": "r²SCAN+rVV10", "program": "dft", "energy_above_hull_meV_per_atom": 37, "magnetic_order": "none"}, "notes_on_the_results": {"notes": ["The undoped crystal's own electrons and holes change the coefficient by 10 μV/K or more up to 10¹⁹ per cm³ at 900 K, and the second set's often at heavier doping and lower temperature too. Those values hang on the gap, and on giving electrons and holes the same relaxation time. r²SCAN usually makes a gap too narrow. HSE06 gives these bands a gap of 1.06 eV.", "The bands have a gap of 0.73 eV, against a gap of 0.75 eV without spin–orbit coupling.", "Within 0.3 eV of their top, the valence bands have maxima at a point near k = (0.99, 0.24, −0.5) (2 valleys) and at a point near k = (0.99, 0.22, −0.49) (2 valleys, 0.17 eV lower). Here k is in the reciprocal axes of the conventional cell. Valleys with a barrier of under 15 meV between them count as one. Where two bands cross, the interpolation can make the crossing look like a valley.", "The sums count the calculated bands' states within 1.2 eV of the band edges, with BoltzTraP2's limit on the Fermi function's argument (fd._FD_XMAX) set to 60. For the second set, our script finds the mean squared velocity at each energy in bins of 0.005 meV, on up to eight randomly shifted k-meshes.", "BoltzTraP2 interpolated the bands from 1,289 k-points that symmetry leaves distinct, and misses further points near the edges by about 1 meV. The crystal's lattice planes lie up to 9.9 Å apart, so each k-point near a band edge was put on a line of 12 across the zone, at right angles to those planes. As a check, the sums were repeated with lines of half as many, and with a Fourier series that is smoother from one line to the next, each time with other random shifts. That changes the given tables of Seebeck coefficients and conductivities by 1% or less, with a coefficient's size taken as at least 86 μV/K and at most 500.", "The undoped values hang on the gap, and the coefficient above all on the assumption that electrons and holes have the same relaxation time. At 600 K they hold only for a perfect crystal, since a real one's defects can outnumber so few carriers. At 300 K so few carriers cross the gap that they aren't given.", "The values without an axis are for grains of all orientations side by side. In so low a symmetry the axes are the conductivity's principal ones, which are found anew at each doping and temperature. It can conduct under 5% as well along the third as it does at best, so the coefficient there is of little use, and a few carriers of the other sign can set it.", "The highest power factor is sought among the dopings of 10¹⁷ to 10²¹ per cm³ that give the coefficient the carriers' own sign, and leave the Fermi level within 0.5 eV of the gap. At 600 K it is still rising at one of those limits. At 600 K its coefficient is under 100 μV/K in size, so the carriers' own conduction of heat would leave a poor thermoelectric.", "The remaining notes are on the crystal's structure and ground state.", "Another structure of this formula, one from Alexandria in space group C2, lies 22 meV per atom below the crystal.", "At its size, the gap in r²SCAN+rVV10 is typically 20 to 40% too narrow, by our tests, and can be under half the real one."]}, "run_times": {"this_property": ["r²SCAN single point, 2 runs (12 atoms): 8 s (36 k-points) and 14 s (120 k-points) on 4 vCPUs (AMD EPYC).", "r²SCAN single point with band energies, 2 runs (12 atoms, 80 k-points): 11 s (bands at 61 k-points) and 14 s (bands at 149 k-points) on 16 vCPUs (AMD EPYC).", "r²SCAN single point with band energies, 2 runs (12 atoms, 80 k-points): 11 s (bands at 15 k-points) and 13 s (bands at 30 k-points) on 4 vCPUs (AMD EPYC).", "r²SCAN+SOC single point with band energies, 6 runs (12 atoms, 81 k-points): from 30 s (bands at 36 k-points) to 85 s (bands at 180 k-points) on 16 vCPUs (AMD EPYC), summing to 6.2 min.", "r²SCAN+SOC single point with band energies, 3 runs (12 atoms, 81 k-points): from 3.8 min to 6.3 min (both of those: bands at 193 k-points) on 16 vCPUs (Intel Xeon), summing to 15 min.", "BoltzTraP2, band interpolation and Boltzmann transport, 3 runs (12 atoms, 11 bands): from 29 s (1,289 irreducible k-points) to 50 s (1,157 irreducible k-points) on 4 vCPUs (AMD EPYC), summing to 2.1 min.", "BoltzTraP2, band interpolation and search for valleys (12 atoms, 11 bands, 717 irreducible k-points): 15 s on 4 vCPUs (Intel Xeon).", "Together these used 5.8 vCPU-hours."]}}